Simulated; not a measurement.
{"formula": "TaVO5", "space_group": "P2_1/c", "property": "infrared spectrum", "method": {"name": "r²SCAN, from the harmonic vibrations at Γ and the Born charges", "program": "dft", "known_error": "In our tests of r²SCAN on 200 measured infrared and Raman lines of 41 crystals, half of the frequencies were within 1.6% and nine in ten within 7%, soft ones worst, but no intensity was compared with a measurement."}, "notes": ["By symmetry, the optical modes are 42Ag + 42Bg, seen in Raman spectra alone; and 41Au + 40Bu, seen in infrared spectra alone.", "Only a few kinds of bond are examined in naming a mode's motion, so it may also stretch others.", "The lines are at their harmonic, transverse frequencies. Stability away from Γ wasn't calculated. Intensities are areas, averaged over directions and for a mole of the formula as it's written. A relative one has the largest as 100, and is null where symmetry forbids the line. Brackets give the direction of the field that is absorbed. Only the main shares of the kinetic energy are given.", "The values leave out spin–orbit coupling.", "The remaining notes are on the crystal's structure and ground state.", "In our tests on thirteen oxides of pentavalent V, the gap in r²SCAN was from 13% narrower than the measured one to 30% wider, and more often wider."], "caution": "Some of these results are doubtful; see the notes after them.", "values": {"infrared_active_lines": 81, "strongest_line_cm-1": 728, "its_intensity_km_per_mol": 2446, "total_intensity_km_per_mol": 16739, "highest_polar_longitudinal_frequency_cm-1": 1070, "lines": [{"frequency_cm-1": 38, "symmetry": "Au (∥ b)", "relative_intensity": 0, "raman_active": false, "kinetic_energy": "Ta 44%, O 40%, V 17%"}, {"frequency_cm-1": 39, "symmetry": "Ag", "relative_intensity": null, "raman_active": true, "kinetic_energy": "O 52%, Ta 38%"}, {"frequency_cm-1": 43, "symmetry": "Ag", "relative_intensity": null, "raman_active": true, "kinetic_energy": "Ta 52%, O 36%"}, {"frequency_cm-1": 48, "symmetry": "Ag", "relative_intensity": null, "raman_active": true, "kinetic_energy": "O 65%, Ta 32%"}, {"frequency_cm-1": 53, "symmetry": "Au (∥ b)", "relative_intensity": 0, "raman_active": false, "kinetic_energy": "O 67%, Ta 24%"}, {"frequency_cm-1": 56, "symmetry": "Au (∥ b)", "relative_intensity": 0, "raman_active": false, "kinetic_energy": "O 51%, Ta 43%"}, {"frequency_cm-1": 56, "symmetry": "Bg", "relative_intensity": null, "raman_active": true, "kinetic_energy": "Ta 61%, O 29%"}, {"frequency_cm-1": 57, "symmetry": "Bg", "relative_intensity": null, "raman_active": true, "kinetic_energy": "Ta 62%, O 27%"}, {"frequency_cm-1": 64, "symmetry": "Ag", "relative_intensity": null, "raman_active": true, "kinetic_energy": "O 90%", "motion": "turns VO₄ groups"}, {"frequency_cm-1": 64, "symmetry": "Bu (⊥ b)", "relative_intensity": 0, "raman_active": false, "kinetic_energy": "Ta 61%, O 27%"}, {"frequency_cm-1": 68, "symmetry": "Ag", "relative_intensity": null, "raman_active": true, "kinetic_energy": "O 85%", "motion": "turns VO₄ groups"}, {"frequency_cm-1": 79, "symmetry": "Bg", "relative_intensity": null, "raman_active": true, "kinetic_energy": "O 95%", "motion": "turns VO₄ groups"}, {"frequency_cm-1": 84, "symmetry": "Bg", "relative_intensity": null, "raman_active": true, "kinetic_energy": "O 74%"}, {"frequency_cm-1": 88, "symmetry": "Ag", "relative_intensity": null, "raman_active": true, "kinetic_energy": "O 64%, Ta 33%"}, {"frequency_cm-1": 89, "symmetry": "Bg", "relative_intensity": null, "raman_active": true, "kinetic_energy": "O 76%"}, {"frequency_cm-1": 89, "symmetry": "Ag", "relative_intensity": null, "raman_active": true, "kinetic_energy": "O 68%, Ta 29%"}, {"frequency_cm-1": 93, "symmetry": "Au (∥ b)", "relative_intensity": 0, "raman_active": false, "kinetic_energy": "O 45%, Ta 43%"}, {"frequency_cm-1": 95, "symmetry": "Bu (⊥ b)", "relative_intensity": 0, "raman_active": false, "kinetic_energy": "O 69%, V 20%"}, {"frequency_cm-1": 95, "symmetry": "Ag", "relative_intensity": null, "raman_active": true, "kinetic_energy": "Ta 75%, V 16%"}, {"frequency_cm-1": 96, "symmetry": "Au (∥ b)", "relative_intensity": 0, "raman_active": false, "kinetic_energy": "O 49%, Ta 39%"}, {"frequency_cm-1": 101, "symmetry": "Bg", "relative_intensity": null, "raman_active": true, "kinetic_energy": "O 68%, Ta 19%"}, {"frequency_cm-1": 101, "symmetry": "Bu (⊥ b)", "relative_intensity": 0, "raman_active": false, "kinetic_energy": "O 72%, V 23%"}, {"frequency_cm-1": 103, "symmetry": "Bg", "relative_intensity": null, "raman_active": true, "kinetic_energy": "O 69%, Ta 16%"}, {"frequency_cm-1": 122, "symmetry": "Au (∥ b)", "relative_intensity": 43, "raman_active": false, "kinetic_energy": "O 50%, Ta 40%"}, {"frequency_cm-1": 125, "symmetry": "Bg", "relative_intensity": null, "raman_active": true, "kinetic_energy": "O 88%", "motion": "turns VO₄ groups"}, {"frequency_cm-1": 126, "symmetry": "Au (∥ b)", "relative_intensity": 0, "raman_active": false, "kinetic_energy": "O 57%, Ta 32%"}, {"frequency_cm-1": 133, "symmetry": "Ag", "relative_intensity": null, "raman_active": true, "kinetic_energy": "O 80%"}, {"frequency_cm-1": 134, "symmetry": "Ag", "relative_intensity": null, "raman_active": true, "kinetic_energy": "O 66%, Ta 25%"}, {"frequency_cm-1": 137, "symmetry": "Ag", "relative_intensity": null, "raman_active": true, "kinetic_energy": "O 70%, V 15%"}, {"frequency_cm-1": 140, "symmetry": "Bu (⊥ b)", "relative_intensity": 5, "raman_active": false, "kinetic_energy": "Ta 51%, O 40%"}, {"frequency_cm-1": 146, "symmetry": "Au (∥ b)", "relative_intensity": 0, "raman_active": false, "kinetic_energy": "O 90%"}, {"frequency_cm-1": 147, "symmetry": "Bg", "relative_intensity": null, "raman_active": true, "kinetic_energy": "Ta 57%, O 33%"}, {"frequency_cm-1": 148, "symmetry": "Bg", "relative_intensity": null, "raman_active": true, "kinetic_energy": "Ta 53%, O 37%"}, {"frequency_cm-1": 155, "symmetry": "Bu (⊥ b)", "relative_intensity": 0, "raman_active": false, "kinetic_energy": "O 85%", "motion": "turns VO₄ groups"}, {"frequency_cm-1": 156, "symmetry": "Au (∥ b)", "relative_intensity": 0, "raman_active": false, "kinetic_energy": "O 97%"}, {"frequency_cm-1": 159, "symmetry": "Bu (⊥ b)", "relative_intensity": 1, "raman_active": false, "kinetic_energy": "O 81%", "motion": "turns VO₄ groups"}, {"frequency_cm-1": 162, "symmetry": "Au (∥ b)", "relative_intensity": 0, "raman_active": false, "kinetic_energy": "O 86%", "motion": "turns VO₄ groups"}, {"frequency_cm-1": 169, "symmetry": "Ag", "relative_intensity": null, "raman_active": true, "kinetic_energy": "Ta 45%, O 35%, V 20%"}, {"frequency_cm-1": 171, "symmetry": "Au (∥ b)", "relative_intensity": 8, "raman_active": false, "kinetic_energy": "O 64%, Ta 26%"}, {"frequency_cm-1": 173, "symmetry": "Bu (⊥ b)", "relative_intensity": 22, "raman_active": false, "kinetic_energy": "O 72%, Ta 20%"}, {"frequency_cm-1": 183, "symmetry": "Bu (⊥ b)", "relative_intensity": 19, "raman_active": false, "kinetic_energy": "O 57%, Ta 37%"}, {"frequency_cm-1": 185, "symmetry": "Bu (⊥ b)", "relative_intensity": 2, "raman_active": false, "kinetic_energy": "O 93%", "motion": "turns VO₄ groups"}, {"frequency_cm-1": 187, "symmetry": "Ag", "relative_intensity": null, "raman_active": true, "kinetic_energy": "O 88%"}, {"frequency_cm-1": 187, "symmetry": "Ag", "relative_intensity": null, "raman_active": true, "kinetic_energy": "O 91%"}, {"frequency_cm-1": 190, "symmetry": "Au (∥ b)", "relative_intensity": 0, "raman_active": false, "kinetic_energy": "O 74%"}, {"frequency_cm-1": 192, "symmetry": "Bu (⊥ b)", "relative_intensity": 11, "raman_active": false, "kinetic_energy": "O 55%, Ta 34%"}, {"frequency_cm-1": 192, "symmetry": "Bg", "relative_intensity": null, "raman_active": true, "kinetic_energy": "O 57%, Ta 37%"}, {"frequency_cm-1": 194, "symmetry": "Au (∥ b)", "relative_intensity": 0, "raman_active": false, "kinetic_energy": "O 83%"}, {"frequency_cm-1": 208, "symmetry": "Bg", "relative_intensity": null, "raman_active": true, "kinetic_energy": "O 66%, Ta 27%"}, {"frequency_cm-1": 212, "symmetry": "Bg", "relative_intensity": null, "raman_active": true, "kinetic_energy": "O 58%, Ta 35%"}, {"frequency_cm-1": 215, "symmetry": "Bg", "relative_intensity": null, "raman_active": true, "kinetic_energy": "O 69%, Ta 26%"}, {"frequency_cm-1": 217, "symmetry": "Bu (⊥ b)", "relative_intensity": 0, "raman_active": false, "kinetic_energy": "O 65%, Ta 33%"}, {"frequency_cm-1": 218, "symmetry": "Ag", "relative_intensity": null, "raman_active": true, "kinetic_energy": "O 79%, Ta 16%"}, {"frequency_cm-1": 218, "symmetry": "Bu (⊥ b)", "relative_intensity": 3, "raman_active": false, "kinetic_energy": "O 58%, Ta 40%"}, {"frequency_cm-1": 224, "symmetry": "Au (∥ b)", "relative_intensity": 0, "raman_active": false, "kinetic_energy": "O 57%, Ta 34%"}, {"frequency_cm-1": 225, "symmetry": "Au (∥ b)", "relative_intensity": 0, "raman_active": false, "kinetic_energy": "O 58%, Ta 34%"}, {"frequency_cm-1": 226, "symmetry": "Bu (⊥ b)", "relative_intensity": 18, "raman_active": false, "kinetic_energy": "O 58%, Ta 34%"}, {"frequency_cm-1": 229, "symmetry": "Bg", "relative_intensity": null, "raman_active": true, "kinetic_energy": "O 62%, Ta 28%"}, {"frequency_cm-1": 229, "symmetry": "Ag", "relative_intensity": null, "raman_active": true, "kinetic_energy": "O 47%, Ta 40%"}, {"frequency_cm-1": 233, "symmetry": "Bg", "relative_intensity": null, "raman_active": true, "kinetic_energy": "O 52%, Ta 41%"}, {"frequency_cm-1": 235, "symmetry": "Bu (⊥ b)", "relative_intensity": 0, "raman_active": false, "kinetic_energy": "O 57%, Ta 37%"}, {"frequency_cm-1": 240, "symmetry": "Ag", "relative_intensity": null, "raman_active": true, "kinetic_energy": "Ta 52%, O 40%"}, {"frequency_cm-1": 244, "symmetry": "Bg", "relative_intensity": null, "raman_active": true, "kinetic_energy": "O 71%, V 15%"}, {"frequency_cm-1": 247, "symmetry": "Bu (⊥ b)", "relative_intensity": 16, "raman_active": false, "kinetic_energy": "O 66%, Ta 27%"}, {"frequency_cm-1": 249, "symmetry": "Au (∥ b)", "relative_intensity": 0, "raman_active": false, "kinetic_energy": "O 76%"}, {"frequency_cm-1": 251, "symmetry": "Au (∥ b)", "relative_intensity": 0, "raman_active": false, "kinetic_energy": "O 73%, Ta 16%"}, {"frequency_cm-1": 252, "symmetry": "Bg", "relative_intensity": null, "raman_active": true, "kinetic_energy": "O 54%, Ta 34%"}, {"frequency_cm-1": 254, "symmetry": "Ag", "relative_intensity": null, "raman_active": true, "kinetic_energy": "O 94%"}, {"frequency_cm-1": 256, "symmetry": "Ag", "relative_intensity": null, "raman_active": true, "kinetic_energy": "O 90%"}, {"frequency_cm-1": 267, "symmetry": "Au (∥ b)", "relative_intensity": 0, "raman_active": false, "kinetic_energy": "O 96%"}, {"frequency_cm-1": 267, "symmetry": "Ag", "relative_intensity": null, "raman_active": true, "kinetic_energy": "O 56%, Ta 37%"}, {"frequency_cm-1": 268, "symmetry": "Au (∥ b)", "relative_intensity": 0, "raman_active": false, "kinetic_energy": "O 95%", "motion": "bends VO₄ groups"}, {"frequency_cm-1": 271, "symmetry": "Bu (⊥ b)", "relative_intensity": 3, "raman_active": false, "kinetic_energy": "O 85%"}, {"frequency_cm-1": 275, "symmetry": "Bu (⊥ b)", "relative_intensity": 11, "raman_active": false, "kinetic_energy": "O 78%"}, {"frequency_cm-1": 293, "symmetry": "Bu (⊥ b)", "relative_intensity": 0, "raman_active": false, "kinetic_energy": "O 95%", "motion": "bends VO₄ groups"}, {"frequency_cm-1": 294, "symmetry": "Ag", "relative_intensity": null, "raman_active": true, "kinetic_energy": "O 55%, V 27%, Ta 18%", "motion": "shifts VO₄ groups"}, {"frequency_cm-1": 300, "symmetry": "Bu (⊥ b)", "relative_intensity": 0, "raman_active": false, "kinetic_energy": "O 95%", "motion": "bends VO₄ groups"}, {"frequency_cm-1": 302, "symmetry": "Au (∥ b)", "relative_intensity": 0, "raman_active": false, "kinetic_energy": "O 58%, Ta 31%"}, {"frequency_cm-1": 303, "symmetry": "Bu (⊥ b)", "relative_intensity": 0, "raman_active": false, "kinetic_energy": "O 93%", "motion": "bends VO₄ groups"}, {"frequency_cm-1": 304, "symmetry": "Au (∥ b)", "relative_intensity": 0, "raman_active": false, "kinetic_energy": "O 58%, Ta 31%"}, {"frequency_cm-1": 306, "symmetry": "Bg", "relative_intensity": null, "raman_active": true, "kinetic_energy": "O 79%, V 16%"}, {"frequency_cm-1": 307, "symmetry": "Bg", "relative_intensity": null, "raman_active": true, "kinetic_energy": "O 78%, V 16%"}, {"frequency_cm-1": 309, "symmetry": "Ag", "relative_intensity": null, "raman_active": true, "kinetic_energy": "O 53%, V 28%, Ta 19%", "motion": "shifts VO₄ groups"}, {"frequency_cm-1": 316, "symmetry": "Au (∥ b)", "relative_intensity": 0, "raman_active": false, "kinetic_energy": "O 84%", "motion": "bends VO₄ groups"}, {"frequency_cm-1": 319, "symmetry": "Bu (⊥ b)", "relative_intensity": 3, "raman_active": false, "kinetic_energy": "O 81%, V 17%"}, {"frequency_cm-1": 320, "symmetry": "Au (∥ b)", "relative_intensity": 0, "raman_active": false, "kinetic_energy": "O 96%"}, {"frequency_cm-1": 325, "symmetry": "Bu (⊥ b)", "relative_intensity": 2, "raman_active": false, "kinetic_energy": "O 76%, V 21%"}, {"frequency_cm-1": 330, "symmetry": "Au (∥ b)", "relative_intensity": 0, "raman_active": false, "kinetic_energy": "O 74%, V 16%", "motion": "bends VO₄ groups"}, {"frequency_cm-1": 332, "symmetry": "Bg", "relative_intensity": null, "raman_active": true, "kinetic_energy": "O 93%", "motion": "bends VO₄ groups"}, {"frequency_cm-1": 334, "symmetry": "Au (∥ b)", "relative_intensity": 0, "raman_active": false, "kinetic_energy": "O 79%"}, {"frequency_cm-1": 344, "symmetry": "Ag", "relative_intensity": null, "raman_active": true, "kinetic_energy": "O 83%, V 17%", "motion": "bends VO₄ groups"}, {"frequency_cm-1": 344, "symmetry": "Bg", "relative_intensity": null, "raman_active": true, "kinetic_energy": "O 74%, V 21%"}, {"frequency_cm-1": 345, "symmetry": "Bg", "relative_intensity": null, "raman_active": true, "kinetic_energy": "O 74%, V 20%"}, {"frequency_cm-1": 346, "symmetry": "Ag", "relative_intensity": null, "raman_active": true, "kinetic_energy": "O 85%", "motion": "bends VO₄ groups"}, {"frequency_cm-1": 354, "symmetry": "Bg", "relative_intensity": null, "raman_active": true, "kinetic_energy": "O 96%", "motion": "bends VO₄ groups"}, {"frequency_cm-1": 359, "symmetry": "Ag", "relative_intensity": null, "raman_active": true, "kinetic_energy": "O 93%", "motion": "bends VO₄ groups"}, {"frequency_cm-1": 361, "symmetry": "Ag", "relative_intensity": null, "raman_active": true, "kinetic_energy": "O 96%", "motion": "bends VO₄ groups"}, {"frequency_cm-1": 367, "symmetry": "Bg", "relative_intensity": null, "raman_active": true, "kinetic_energy": "O 72%, V 25%", "motion": "bends VO₄ groups"}, {"frequency_cm-1": 372, "symmetry": "Bu (⊥ b)", "relative_intensity": 0, "raman_active": false, "kinetic_energy": "O 74%, V 24%"}, {"frequency_cm-1": 374, "symmetry": "Ag", "relative_intensity": null, "raman_active": true, "kinetic_energy": "O 63%, V 30%", "motion": "bends VO₄ groups"}, {"frequency_cm-1": 375, "symmetry": "Bg", "relative_intensity": null, "raman_active": true, "kinetic_energy": "O 81%, V 17%", "motion": "bends VO₄ groups"}, {"frequency_cm-1": 380, "symmetry": "Bu (⊥ b)", "relative_intensity": 0, "raman_active": false, "kinetic_energy": "O 82%, V 15%", "motion": "bends VO₄ groups"}, {"frequency_cm-1": 380, "symmetry": "Ag", "relative_intensity": null, "raman_active": true, "kinetic_energy": "O 71%, V 26%", "motion": "bends VO₄ groups"}, {"frequency_cm-1": 382, "symmetry": "Bg", "relative_intensity": null, "raman_active": true, "kinetic_energy": "O 84%, V 15%", "motion": "bends VO₄ groups"}, {"frequency_cm-1": 387, "symmetry": "Bg", "relative_intensity": null, "raman_active": true, "kinetic_energy": "O 78%, V 21%", "motion": "bends VO₄ groups"}, {"frequency_cm-1": 388, "symmetry": "Ag", "relative_intensity": null, "raman_active": true, "kinetic_energy": "O 81%, V 18%", "motion": "bends VO₄ groups"}, {"frequency_cm-1": 390, "symmetry": "Ag", "relative_intensity": null, "raman_active": true, "kinetic_energy": "O 79%, V 20%", "motion": "bends VO₄ groups"}, {"frequency_cm-1": 391, "symmetry": "Au (∥ b)", "relative_intensity": 0, "raman_active": false, "kinetic_energy": "O 64%, V 31%", "motion": "bends VO₄ groups"}, {"frequency_cm-1": 392, "symmetry": "Au (∥ b)", "relative_intensity": 0, "raman_active": false, "kinetic_energy": "O 70%, V 26%", "motion": "bends VO₄ groups"}, {"frequency_cm-1": 394, "symmetry": "Bu (⊥ b)", "relative_intensity": 0, "raman_active": false, "kinetic_energy": "O 66%, V 34%", "motion": "bends VO₄ groups"}, {"frequency_cm-1": 398, "symmetry": "Au (∥ b)", "relative_intensity": 0, "raman_active": false, "kinetic_energy": "O 75%, V 21%", "motion": "bends VO₄ groups"}, {"frequency_cm-1": 398, "symmetry": "Bu (⊥ b)", "relative_intensity": 0, "raman_active": false, "kinetic_energy": "O 76%, V 20%", "motion": "bends VO₄ groups"}, {"frequency_cm-1": 398, "symmetry": "Ag", "relative_intensity": null, "raman_active": true, "kinetic_energy": "O 77%, V 23%", "motion": "bends VO₄ groups"}, {"frequency_cm-1": 401, "symmetry": "Bg", "relative_intensity": null, "raman_active": true, "kinetic_energy": "O 88%", "motion": "bends VO₄ groups"}, {"frequency_cm-1": 401, "symmetry": "Au (∥ b)", "relative_intensity": 0, "raman_active": false, "kinetic_energy": "O 73%, V 24%", "motion": "bends VO₄ groups"}, {"frequency_cm-1": 403, "symmetry": "Bg", "relative_intensity": null, "raman_active": true, "kinetic_energy": "O 87%", "motion": "bends VO₄ groups"}, {"frequency_cm-1": 409, "symmetry": "Bu (⊥ b)", "relative_intensity": 0, "raman_active": false, "kinetic_energy": "O 82%, V 17%", "motion": "bends VO₄ groups"}, {"frequency_cm-1": 414, "symmetry": "Bu (⊥ b)", "relative_intensity": 3, "raman_active": false, "kinetic_energy": "O 72%, V 19%", "motion": "bends VO₄ groups"}, {"frequency_cm-1": 420, "symmetry": "Bu (⊥ b)", "relative_intensity": 0, "raman_active": false, "kinetic_energy": "O 62%, V 37%", "motion": "bends VO₄ groups"}, {"frequency_cm-1": 420, "symmetry": "Bg", "relative_intensity": null, "raman_active": true, "kinetic_energy": "O 66%, V 28%", "motion": "bends VO₄ groups"}, {"frequency_cm-1": 420, "symmetry": "Bg", "relative_intensity": null, "raman_active": true, "kinetic_energy": "O 66%, V 27%", "motion": "bends VO₄ groups"}, {"frequency_cm-1": 423, "symmetry": "Bu (⊥ b)", "relative_intensity": 4, "raman_active": false, "kinetic_energy": "O 75%, V 22%", "motion": "bends VO₄ groups"}, {"frequency_cm-1": 431, "symmetry": "Ag", "relative_intensity": null, "raman_active": true, "kinetic_energy": "O 53%, V 46%", "motion": "bends VO₄ groups"}, {"frequency_cm-1": 434, "symmetry": "Au (∥ b)", "relative_intensity": 0, "raman_active": false, "kinetic_energy": "O 57%, V 42%", "motion": "bends VO₄ groups"}, {"frequency_cm-1": 435, "symmetry": "Au (∥ b)", "relative_intensity": 0, "raman_active": false, "kinetic_energy": "O 57%, V 41%", "motion": "bends VO₄ groups"}, {"frequency_cm-1": 627, "symmetry": "Au (∥ b)", "relative_intensity": 9, "raman_active": false, "kinetic_energy": "O 95%", "motion": "stretches Ta–O"}, {"frequency_cm-1": 629, "symmetry": "Au (∥ b)", "relative_intensity": 90, "raman_active": false, "kinetic_energy": "O 96%", "motion": "stretches Ta–O"}, {"frequency_cm-1": 631, "symmetry": "Ag", "relative_intensity": null, "raman_active": true, "kinetic_energy": "O 96%", "motion": "stretches Ta–O"}, {"frequency_cm-1": 631, "symmetry": "Ag", "relative_intensity": null, "raman_active": true, "kinetic_energy": "O 96%", "motion": "stretches Ta–O"}, {"frequency_cm-1": 697, "symmetry": "Bu (⊥ b)", "relative_intensity": 66, "raman_active": false, "kinetic_energy": "O 80%, V 20%", "motion": "stretches Ta–O"}, {"frequency_cm-1": 699, "symmetry": "Bu (⊥ b)", "relative_intensity": 81, "raman_active": false, "kinetic_energy": "O 82%, V 18%", "motion": "stretches Ta–O"}, {"frequency_cm-1": 709, "symmetry": "Bg", "relative_intensity": null, "raman_active": true, "kinetic_energy": "O 75%, V 25%", "motion": "stretches V–O antisymmetrically"}, {"frequency_cm-1": 709, "symmetry": "Bg", "relative_intensity": null, "raman_active": true, "kinetic_energy": "O 75%, V 25%", "motion": "stretches V–O antisymmetrically"}, {"frequency_cm-1": 723, "symmetry": "Ag", "relative_intensity": null, "raman_active": true, "kinetic_energy": "O 63%, V 36%", "motion": "stretches V–O antisymmetrically"}, {"frequency_cm-1": 728, "symmetry": "Bu (⊥ b)", "relative_intensity": 100, "raman_active": false, "kinetic_energy": "O 65%, V 34%", "motion": "stretches V–O antisymmetrically"}, {"frequency_cm-1": 731, "symmetry": "Au (∥ b)", "relative_intensity": 0, "raman_active": false, "kinetic_energy": "O 66%, V 33%", "motion": "stretches V–O antisymmetrically"}, {"frequency_cm-1": 731, "symmetry": "Au (∥ b)", "relative_intensity": 0, "raman_active": false, "kinetic_energy": "O 67%, V 33%", "motion": "stretches V–O antisymmetrically"}, {"frequency_cm-1": 741, "symmetry": "Bu (⊥ b)", "relative_intensity": 76, "raman_active": false, "kinetic_energy": "O 68%, V 32%", "motion": "stretches V–O antisymmetrically"}, {"frequency_cm-1": 757, "symmetry": "Bg", "relative_intensity": null, "raman_active": true, "kinetic_energy": "O 69%, V 31%", "motion": "stretches V–O antisymmetrically"}, {"frequency_cm-1": 757, "symmetry": "Bg", "relative_intensity": null, "raman_active": true, "kinetic_energy": "O 69%, V 31%", "motion": "stretches V–O antisymmetrically"}, {"frequency_cm-1": 764, "symmetry": "Ag", "relative_intensity": null, "raman_active": true, "kinetic_energy": "O 68%, V 31%", "motion": "stretches V–O antisymmetrically"}, {"frequency_cm-1": 776, "symmetry": "Ag", "relative_intensity": null, "raman_active": true, "kinetic_energy": "O 70%, V 29%", "motion": "stretches V–O antisymmetrically"}, {"frequency_cm-1": 781, "symmetry": "Bg", "relative_intensity": null, "raman_active": true, "kinetic_energy": "O 65%, V 34%", "motion": "stretches V–O antisymmetrically"}, {"frequency_cm-1": 784, "symmetry": "Au (∥ b)", "relative_intensity": 73, "raman_active": false, "kinetic_energy": "O 68%, V 31%", "motion": "stretches V–O antisymmetrically"}, {"frequency_cm-1": 786, "symmetry": "Ag", "relative_intensity": null, "raman_active": true, "kinetic_energy": "O 67%, V 32%", "motion": "stretches V–O antisymmetrically"}, {"frequency_cm-1": 788, "symmetry": "Ag", "relative_intensity": null, "raman_active": true, "kinetic_energy": "O 68%, V 32%", "motion": "stretches V–O antisymmetrically"}, {"frequency_cm-1": 790, "symmetry": "Bu (⊥ b)", "relative_intensity": 0, "raman_active": false, "kinetic_energy": "O 66%, V 33%", "motion": "stretches V–O antisymmetrically"}, {"frequency_cm-1": 790, "symmetry": "Bu (⊥ b)", "relative_intensity": 0, "raman_active": false, "kinetic_energy": "O 66%, V 33%", "motion": "stretches V–O antisymmetrically"}, {"frequency_cm-1": 792, "symmetry": "Bg", "relative_intensity": null, "raman_active": true, "kinetic_energy": "O 65%, V 34%", "motion": "stretches V–O antisymmetrically"}, {"frequency_cm-1": 798, "symmetry": "Au (∥ b)", "relative_intensity": 0, "raman_active": false, "kinetic_energy": "O 69%, V 31%", "motion": "stretches V–O antisymmetrically"}, {"frequency_cm-1": 962, "symmetry": "Bg", "relative_intensity": null, "raman_active": true, "kinetic_energy": "O 95%", "motion": "stretches V–O"}, {"frequency_cm-1": 962, "symmetry": "Bg", "relative_intensity": null, "raman_active": true, "kinetic_energy": "O 95%", "motion": "stretches V–O"}, {"frequency_cm-1": 964, "symmetry": "Ag", "relative_intensity": null, "raman_active": true, "kinetic_energy": "O 97%", "motion": "stretches V–O"}, {"frequency_cm-1": 971, "symmetry": "Bu (⊥ b)", "relative_intensity": 0, "raman_active": false, "kinetic_energy": "O 100%", "motion": "stretches V–O symmetrically"}, {"frequency_cm-1": 973, "symmetry": "Au (∥ b)", "relative_intensity": 0, "raman_active": false, "kinetic_energy": "O 98%", "motion": "stretches V–O symmetrically"}, {"frequency_cm-1": 974, "symmetry": "Au (∥ b)", "relative_intensity": 0, "raman_active": false, "kinetic_energy": "O 98%", "motion": "stretches V–O symmetrically"}, {"frequency_cm-1": 975, "symmetry": "Bu (⊥ b)", "relative_intensity": 0, "raman_active": false, "kinetic_energy": "O 96%", "motion": "stretches V–O symmetrically"}, {"frequency_cm-1": 1014, "symmetry": "Ag", "relative_intensity": null, "raman_active": true, "kinetic_energy": "O 100%", "motion": "stretches V–O symmetrically"}, {"frequency_cm-1": 1045, "symmetry": "Ag", "relative_intensity": null, "raman_active": true, "kinetic_energy": "O 83%, V 16%", "motion": "stretches V–O antisymmetrically"}, {"frequency_cm-1": 1051, "symmetry": "Au (∥ b)", "relative_intensity": 0, "raman_active": false, "kinetic_energy": "O 82%, V 18%", "motion": "stretches V–O antisymmetrically"}, {"frequency_cm-1": 1051, "symmetry": "Au (∥ b)", "relative_intensity": 0, "raman_active": false, "kinetic_energy": "O 82%, V 18%", "motion": "stretches V–O antisymmetrically"}, {"frequency_cm-1": 1053, "symmetry": "Bg", "relative_intensity": null, "raman_active": true, "kinetic_energy": "O 96%", "motion": "stretches Ta–O"}, {"frequency_cm-1": 1054, "symmetry": "Bg", "relative_intensity": null, "raman_active": true, "kinetic_energy": "O 96%", "motion": "stretches Ta–O"}, {"frequency_cm-1": 1060, "symmetry": "Bu (⊥ b)", "relative_intensity": 1, "raman_active": false, "kinetic_energy": "O 92%", "motion": "stretches Ta–O"}, {"frequency_cm-1": 1068, "symmetry": "Bu (⊥ b)", "relative_intensity": 0, "raman_active": false, "kinetic_energy": "O 90%", "motion": "stretches V–O antisymmetrically"}]}, "structure": {"cell": {"a": 13.778, "b": 5.53, "c": 13.901, "beta": 120.34}, "sites": [["Ta", "4e", 0.0587, 0.2472, 0.3578], ["Ta", "4e", 0.4413, 0.7486, 0.7991], ["V", "4e", 0.1544, 0.7406, 0.562], ["V", "4e", 0.3457, 0.2424, 0.9076], ["O", "4e", 0.0054, 0.5197, 0.2604], ["O", "4e", 0.0768, 0.7452, 0.1268], ["O", "4e", 0.1194, 0.5251, 0.9724], ["O", "4e", 0.128, 0.0237, 0.9925], ["O", "4e", 0.2045, 0.248, 0.3654], ["O", "4e", 0.2953, 0.7425, 0.1611], ["O", "4e", 0.3749, 0.522, 0.3669], ["O", "4e", 0.378, 0.0234, 0.3509], ["O", "4e", 0.423, 0.2371, 0.5499], ["O", "4e", 0.4971, 0.0192, 0.757]], "relaxed_in": "r²SCAN", "starting_structure": "a calculated one from the Materials Project"}, "ground_state": {"method": "r²SCAN", "program": "dft", "energy_above_hull_meV_per_atom": 0, "magnetic_order": "none"}, "notes_on_the_results": {"notes": ["The second strongest line, at 629 cm⁻¹, is 90% as strong as the strongest, so a small error could make them change places.", "The Born charges, as means over directions and each element's atoms, are 9.17 for Ta, 4.97 for V and −2.83 for O. A line's dipole needn't follow from the mean Born charges, since their principal values run from −7.51 to −0.79 for O."]}, "run_times": {"this_property": ["r²SCAN DFPT Γ-point phonons, permittivity and Born charges with their ground state (56 atoms, 16 k-points, further k-points of its own for the field's response): 8.1 min on 16 vCPUs (AMD EPYC)."]}}